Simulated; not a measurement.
{"formula": "C6H11AlCl2O", "space_group": "P-1", "property": "Bader charges", "method": {"name": "r²SCAN+rVV10, with Bader's analysis of the density", "program": "our DFT code", "known_error": "In our tests on over 100 crystals, our DFT code's and VASP's mean charges of an element differed by 0.01 e in the median, and by about 0.3 e at most, in perchlorates, where our DFT code's match a calculation with all the electrons."}, "notes": ["Sites are numbered by element in the order of the structure's list, and are given only where an element's atoms differ by 0.05 e or more.", "A Bader charge is not an oxidation state: in a salt it's usually smaller, and in an alloy it also counts how the atoms share the space.", "Our own script averages the atoms' charges, and gives any maximum of the density on a bond between two like atoms of a non-metal or metalloid to those atoms.", "The remaining notes are on the crystal's structure and ground state.", "In a crystal of molecules, the gap in r²SCAN+rVV10 was typically 35 to 45% narrower than by G₀W₀ in our tests."], "values": {"mean_charges_e": {"Al": 2.51, "H": 0.01, "C": 0.08, "O": -1.48, "Cl": -0.82}, "charges_of_unlike_sites_e": {"H1": 0.02, "H2": 0.02, "H3": -0.03, "H4": 0.01, "H5": 0.04, "H6": 0.0, "H7": 0.01, "H8": 0.02, "H9": -0.01, "H10": 0.01, "H11": 0.02, "C1": 0.01, "C2": 0.03, "C3": 0.41, "C4": 0.02, "C5": 0.01, "C6": 0.02}, "mean_basin_volumes_Å3": {"Al": 4.2, "H": 6.8, "C": 8.0, "O": 14.6, "Cl": 35.0}}, "structure": {"cell": {"a": 6.497, "b": 8.473, "c": 8.672, "alpha": 100.66, "beta": 111.24, "gamma": 98.66}, "sites": [["Al", "2i", 0.1331, 0.1359, 0.1305], ["H", "2i", 0.0306, 0.6614, 0.4971], ["H", "2i", 0.0271, 0.7041, 0.2201], ["H", "2i", 0.107, 0.1773, 0.4822], ["H", "2i", 0.1629, 0.889, 0.3839], ["H", "2i", 0.1898, 0.0095, 0.7129], ["H", "2i", 0.3089, 0.5013, 0.7614], ["H", "2i", 0.3899, 0.4417, 0.5908], ["H", "2i", 0.3435, 0.6066, 0.1379], ["H", "2i", 0.3824, 0.332, 0.9934], ["H", "2i", 0.4797, 0.7906, 0.3009], ["H", "2i", 0.5191, 0.168, 0.9745], ["C", "2i", -0.0009, 0.8005, 0.3084], ["C", "2i", 0.0916, 0.2764, 0.5758], ["C", "2i", 0.1704, 0.1153, 0.7959], ["C", "2i", 0.3251, 0.3943, 0.6776], ["C", "2i", 0.4006, 0.2326, 0.9012], ["C", "2i", 0.4913, 0.308, 0.7845], ["O", "2i", 0.0836, 0.0466, 0.9103], ["Cl", "2i", 0.026, 0.3567, 0.1684], ["Cl", "2i", 0.4563, 0.1442, 0.3144]], "relaxed_in": "r²SCAN+rVV10", "starting_structure": "a measured one from the Crystallography Open Database"}, "ground_state": {"method": "r²SCAN+rVV10", "program": "our DFT code", "energy_above_hull_meV_per_atom": 59, "magnetic_order": "none"}, "run_times": {"this_property": ["Our DFT code, r²SCAN+rVV10 single point with Bader charges (42 atoms, 96 k-points): 34 s on 16 vCPUs (Intel Xeon)."]}}